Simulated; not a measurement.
{"formula": "CuInHfS4", "space_group": "Imma", "property": "point defect", "of": {"defect": "N on S's site", "site": ["S", "8h", 0, 0.0093, 0.2546]}, "method": {"name": "DD-RSH-CAM supercell at one k-point, with the atoms held where r²SCAN left them after a search in PBEsol, and corrected for its size", "program": "VASP 6.6.1, with our DFT code for the band gap and the permittivities, and pydefect 0.10.1 for the correction", "known_error": "Four deep acceptors' levels were 0.4 to 1.2 eV deeper than measured."}, "notes": ["The remaining notes are on the crystal's structure and ground state.", "r²SCAN puts Cu's and Ag's filled d levels too high, so such a compound's gap is typically 0.6 to 1.1 eV too narrow, and can close."], "caution": "Some of these results are doubtful; see the notes after them.", "structure": {"cell": {"a": 7.321, "b": 7.398, "c": 10.643}, "sites": [["Cu", "4e", 0, 0.25, 0.6203], ["In", "4a", 0, 0, 0], ["Hf", "4c", 0.25, 0.25, 0.25], ["S", "8h", 0, 0.0093, 0.2546], ["S", "8i", 0.2469, 0.25, 0.0085]], "relaxed_in": "r²SCAN", "starting_structure": "a calculated one from the Alexandria database"}, "values": {"host_band_gap_eV": 1.65, "stable_charges": [1, -1], "transition_levels": [{"charges": "+1/-1", "above_valence_band_eV": 0.47, "below_conduction_band_eV": 1.19}]}, "ground_state": {"method": "r²SCAN", "program": "our DFT code", "energy_above_hull_meV_per_atom": 26, "magnetic_order": "none"}, "notes_on_the_results": {"notes": ["Those differ slightly, which adds to the error of any difference between the runs, and can by itself fail a check.", "Charges from +1 to −1 were calculated, in a supercell of 56 atoms whose images lie 10.4 Å apart. There, at one mean-value k-point, away from Γ, VASP relaxed eleven defect structures with PBEsol, and then, with r²SCAN, the best at each charge that the defect held. A relaxation stops, often at its first step in the second functional, once it is predicted to gain under 4 meV more in the first or 8 meV in the second, and that gain is counted. One that runs out of steps may have up to 50 meV left. The size correction (after Kumagai and Oba) uses a static permittivity of 16 to 31 by axis, from our DFT code's perturbation theory with r²SCAN. That functional gives this crystal a direct gap of only 0.54 eV, so the permittivity is a rough one, from a coarse k-mesh that avoids the points of high symmetry. Of two sites it is on the one that is lowest at a charge of −1, by 0.43 eV in PBEsol. Its other charges were started only there, and on another site its levels may differ.", "VASP then ran DD-RSH-CAM on two of the defect's structures and on the perfect cell, with the atoms held. Those are the states that were stable in r²SCAN or might become so, and the hybrid hasn't tested any other charge. The valence-band top is the perfect cell's highest level, moved by r²SCAN's step from its k-point to the true top, and the gap of 1.7 eV is DD-RSH-CAM's by our DFT code. These values leave out spin–orbit coupling, which hardly changes the ground state's gap. DD-RSH-CAM's share of exact exchange falls from 100% at short range to 11% at long range, which is the inverse of the crystal's electronic permittivity, and is half way between at 0.4 Å. Where a band edge is made of d levels whose shell isn't full, DD-RSH-CAM's gap can be far too wide: by 1 to 3 eV in the monoxides from MnO to NiO (Liu et al., 2020, J. Phys.: Condens. Matter 32, 015502). In our tests it is 0.7 eV too wide in TiO₂, whose shell is empty, and in LiCoO₂, whose cobalt has no moment, it is 6.5 eV where HSE06 gives 4.2. In our tests DD-RSH-CAM gives Cu₂O its measured gap, but makes those of CuCl, CuBr and CuI 0.5 to 0.8 eV too wide.", "As the Fermi level rises through the gap, the defect's charge goes from +1 to −1. (+1/−1) lies 0.47 eV above the valence-band top and 1.19 eV below the conduction-band bottom. It takes more than one electron at once (negative U), and there the charge 0 lies 0.45 eV higher by a hydrogen-like estimate.", "Counting from the valence-band top, the study from r²SCAN's energies, in HSE06's gap of 1.3 eV, has (+1/−1) at 0.14 eV. That puts (+1/−1) 1.16 eV below HSE06's conduction-band bottom.", "At a charge of −1, it has 1 Cu at 1.97 Å, 2 Hf at 2.03 Å and 1 In at 2.43 Å, where S had 1 Cu at 2.34 Å, 2 Hf at 2.55 Å and 1 In at 2.71 Å, and lies 0.4 Å off the site, and one Cu atom has moved 1.0 Å towards the defect's site. At a charge of +1, it has 1 S at 1.76 Å and 2 Hf at 2.01 Å, where S had 1 Cu at 2.34 Å, 2 Hf at 2.55 Å and 1 In at 2.71 Å (of which 1 Cu is now 4.84 Å away and 1 In is now 3.58 Å away), and lies 2.0 Å off the site, and one Cu atom has moved 0.8 Å away from the defect's site.", "At a charge of −1, DD-RSH-CAM leaves a force of 0.8 eV/Å, net of any in the perfect cell, on an atom, so that state might gain up to some tenths of an eV by relaxing.", "At a charge of +1 it has moved so far that it is really an interstitial beside a vacancy. Only the nearest neighbours are listed, so longer bonds may be left out."]}, "run_times": {"this_property": ["Our DFT code, r²SCAN DFPT permittivity and Born charges with their ground state (14 atoms, 5×5×5 k-mesh, 7×7×7 k-mesh for the density and further k-points of its own for the field's response): 2.4 min on 16 vCPUs (Intel Xeon).", "Our DFT code, RPA@r²SCAN dielectric matrix at one q-point with its ground state (14 atoms, 4 k-points, 1,202 empty bands, 150 eV screening cutoff): 67 s on 16 vCPUs (Intel Xeon).", "Our DFT code, DD-RSH-CAM single point (14 atoms, 4×4×4 k-mesh): 2.6 min on 16 vCPUs (Intel Xeon).", "Our DFT code, r²SCAN single point (14 atoms, 45 k-points): 16 s on 4 vCPUs (Intel Xeon).", "Our DFT code, HSE06 single point (14 atoms, 4×4×4 k-mesh): 1.7 min on 16 vCPUs (Intel Xeon).", "Our DFT code, r²SCAN single point with band energies (14 atoms, 4×4×4 k-mesh, bands at 4 k-points): 14 s on 4 vCPUs (Intel Xeon).", "Our DFT code, r²SCAN DFPT permittivity and Born charges with their ground state (14 atoms, 3×3×3 k-mesh): 4.8 min on 16 vCPUs (Intel Xeon).", "Our DFT code, r²SCAN DFPT Γ-point phonons with their ground state (14 atoms, 3×3×3 k-mesh): 13 min on 16 vCPUs (Intel Xeon).", "pydefect, finite-size charge corrections, 12 runs: 2 to 3 s each on 4 vCPUs, summing to 26 s.", "Its runs, timed or not, include those on the perfect crystal, and the semilocal search for the defect's structures."]}}